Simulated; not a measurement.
{"formula": "Sr3Cr2NbO9", "space_group": "P-3m1", "property": "electric field gradients and quadrupole couplings", "method": {"name": "r²SCAN+U (U = 1 eV on Cr)", "program": "dft", "known_error": "In our tests on 74 crystals, none a known magnet or with a U, 83 quadrupole couplings lay typically 10% from the measured ones, but small ones can be far off, and in four salts with nearly degenerate d orbitals Fe's Mössbauer splittings were mostly 1.6 to 3 times too large."}, "notes": ["The gradients are for atoms at rest. Vzz is the tensor's principal value of largest size. A coupling is the size of eQVzz/h, for the isotope's tabulated quadrupole moment Q (Stone, IAEA, INDC(NDS)-0833, 2021). A site's number counts its element's sites in the structure's order.", "The remaining notes are on the crystal's structure and ground state.", "r²SCAN+U can choose the wrong magnetic order, or give one to a crystal that really has none."], "caution": "The crystal's structure or ground state is in some doubt; see the notes after the results.", "values": {"sites": {"Sr1": {"Vzz_1e21_V_per_m2": 2.36, "asymmetry": 0.29, "isotope": "87Sr", "quadrupole_coupling_size_MHz": 17.4, "highest_NQR_line_MHz": 2.88}, "Sr2": {"Vzz_1e21_V_per_m2": 0.91, "asymmetry": 0.71, "isotope": "87Sr", "quadrupole_coupling_size_MHz": 6.69, "highest_NQR_line_MHz": 1.07}, "Cr": {"Vzz_1e21_V_per_m2": -4.36, "asymmetry": 0.28, "isotope": "53Cr", "quadrupole_coupling_size_MHz": 15.8, "highest_NQR_line_MHz": 8.01}, "Nb": {"Vzz_1e21_V_per_m2": -1.06, "asymmetry": 0.28, "Vzz_axis": "at 21° to its shortest bond (to O)", "isotope": "93Nb", "quadrupole_coupling_size_MHz": 8.21, "highest_NQR_line_MHz": 1.36}, "O1": {"Vzz_1e21_V_per_m2": 7.55, "asymmetry": 0.05, "isotope": "17O", "quadrupole_coupling_size_MHz": 4.68, "highest_NQR_line_MHz": 1.4}, "O2": {"Vzz_1e21_V_per_m2": 3.29, "asymmetry": 0.33, "isotope": "17O", "quadrupole_coupling_size_MHz": 2.03, "highest_NQR_line_MHz": 0.597}}}, "structure": {"cell": {"a": 5.513, "c": 6.769}, "sites": [["Sr", "1a", 0, 0, 0], ["Sr", "2d", "1/3", "2/3", 0.322], ["Cr", "2d", "1/3", "2/3", 0.8425], ["Nb", "1b", 0, 0, 0.5], ["O", "3e", 0.5, 0, 0], ["O", "6i", 0.1683, 0.8317, 0.669]], "relaxed_in": "r²SCAN+U (U = 1 eV on Cr)", "starting_structure": "a calculated one from the Alexandria database"}, "ground_state": {"method": "r²SCAN+U", "program": "dft", "energy_above_hull_meV_per_atom": 17, "magnetic_order": "antiferromagnetic"}, "notes_on_the_results": {"notes": ["By Löwdin's projections, Nb's d orbitals hold 3.15 electrons, and dxy + dx²−y² − (dxz + dyz)/2 − dz² is −0.01, with z along the axis of Vzz. These counts move charge from anions to cations, so they compare only between sites with like neighbours, and to about 0.03 electron. A positive imbalance makes Vzz more positive, but uneven p orbitals, which aren't counted, often outweigh it.", "The gradients are those of the magnetic state, whose order, uneven filling of the orbitals or slight distortion can give a site a gradient or an asymmetry that the structure's symmetry forbids. Where it makes a site's atoms differ, the largest is given. Vzz runs from −7.37 to +7.55 at O1 and from +3.03 to +3.29 at O2. An NQR line leaves out the hyperfine field of that order, which would split it.", "The remaining notes are on the crystal's structure and ground state.", "The pattern of the opposed spins is in doubt, since the order that was lowest in rougher runs seems to lack a change of structure by which the ground state gained.", "In its magnetic order, a distortion strains the crystal by up to 1.0% and shifts atoms by up to 0.05 Å, which is averaged out in the structure that is given.", "The electrons with a U may settle in several states, and this is the lowest that a search found in this cell.", "In our tests on oxides of tetravalent or pentavalent Cr, so narrow a gap in r²SCAN with a U was typically a quarter of HSE06's. So it may be several times too narrow, though the only one that we could set against measurement was too wide."]}, "run_times": {"this_property": ["r²SCAN+U single point with electric field gradients (30 atoms, 144 k-points, spin-polarised): 96 s on 16 vCPUs (AMD EPYC).", "r²SCAN+U single point (30 atoms, 144 k-points, spin-polarised): 1.8 min on 16 vCPUs (AMD EPYC).", "Together these used 54 vCPU-minutes."]}}